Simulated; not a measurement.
{"reaction": "[Ti(OH)₄(H₂O)₂] + C₇H₆O₃ ⇌ [Ti(C₇H₄O₃)(OH)₂(H₂O)₂] + 2 H₂O", "what": "Exchange of hydroxide, oxide or water for C₇H₆O₃, to give Ti(IV) with 1 × salicylate, at a net charge of 0", "ligand": {"name": "salicylate", "as_a_neutral_molecule": "C₇H₆O₃", "SMILES_without_its_movable_protons,_and_with_its_donors_numbered": "[O-:1]c1ccccc1C([O-:2])=[O:3]"}, "about": "An equilibrium in water at 25 °C and infinite dilution, of the sort that decides what wet etches, cleans and polishes dissolve and keep in solution. A complex here has one central atom, and is given in its lowest form found, with whatever number of bound waters that has. Ions and ligands are crossed to fill series, so many of these species would really precipitate, polymerise or react further, or form too slowly to be seen, and none of that is considered.", "series": ["Exchange of hydroxide, oxide or water for C₇H₆O₃, to give M(IV) with 1 × salicylate, at a net charge of 0", "Exchange of hydroxide, oxide or water for L, with a charge of 0, to give Ti(IV) with 1 × L, at a net charge of 0", "Exchange of hydroxide, oxide or water for C₇H₆O₃, to give Ti(IV) with n × salicylate, at a net charge of 0", "Exchange of hydroxide, oxide or water for C₇H₆O₃, to give Ti(IV) with 1 × salicylate, at a net charge of q"], "method": {"solvent": "There are two models of the water, both inside a continuum. The fuller one gives each solute 12 explicit outer waters, beyond any that are bound to its centre. The other has no outer waters. The continuum has no hydrogen bonds, and hydrates small or highly charged ions too weakly, so without outer waters a reaction that neutralises charge is often too favourable by many powers of ten.", "structures": "The learned potential OrbMol-v2, with a cheap continuum and corrections from DFT, searched the number of bound waters, the donors, the protons' places, the shape and the conformation. The lowest forms were then relaxed in B3LYP-D4 by PySCF, in C-PCM water with SMD's radii, with def2-SVP on H to F, def2-TZVP on heavier atoms (less the main groups' f functions), and diffuse functions on N, chalcogens and halogens. They were ranked by their free energy in ωB97M-V, the main method, less 8 kJ/mol for each bound water, which is our estimate of its gain from outer waters. The lowest was given outer waters, as were any close second and any likely form with one or two more bound waters, which may last only among outer ones. The lowest of those was then taken, by that method and the potential's vibrations, or by DFT's own where those were in doubt. It's used in every method. The model with no outer waters uses the form from which that cluster was begun, which needn't be its own lowest. Except under its clusters, a species is described below as it is with no outer waters.", "outer_waters": "The learned potential searched about 250 arrangements of the outer waters on that form, and B3LYP-D4 relaxed the whole of the likeliest cluster in which the solute keeps its protons and ligands. Its vibrations are from one-sided differences of DFT's forces, less the potential's estimate of their anharmonic error. A solute X has the chemical potential of X(H₂O)₁₂, less that of (H₂O)₁₂ at a twelfth of the liquid's concentration. One minimum so stands for the liquid's many arrangements. Bound waters may come off as it relaxes, which leaves more than 12 outer ones, and those further ones are subtracted at water's own chemical potential. The solute's conformation isn't searched again among the waters, so it may keep an inner hydrogen bond that they would really open. A free ligand, or an ion with only water's ligands, usually has the mean of two or three independent searches. Any CCSD(T) value with outer waters is ωB97M-V's, plus what CCSD(T) changes in the reaction without them, in which each proton is for this counted as H₃O⁺ less H₂O. There is none if a species has another form among the waters.", "free_energies": "All methods share the terms for nuclear motion: a rigid rotor with B3LYP-D4's unscaled harmonic vibrations, from differences of its forces, with Grimme's free-rotor entropy for modes under about 100 cm⁻¹. Small imaginary wavenumbers, which waters' nearly free turns often give, count as real. The terms include the spin's multiplicity and the symmetry number, which for a complex and its clusters is that of its donors on the nearest ideal polyhedron, halved if it's chiral and its ligand isn't. A linear complex has the whole molecule's, if that is larger. Other forms, conformers and orbital degeneracy aren't counted. Solutes are at 1 mol/L, and water is the pure liquid.", "stand_ins": "So it searched again, with a closed-shell element standing in for the centre, for the outer waters of [Ti(OH)₄(H₂O)₂], and for the outer waters of [Ti(C₇H₄O₃)(OH)₂(H₂O)₂]. DFT relaxed both results with the real element, and the second was taken if it was clearly lower or a new form.", "energies": "Final energies are single points by PySCF, in the def2-TZVPD basis with density fitting, in SMD's continuum of water at 25 °C, with SMD18's radii for Br and I and at least 2 Å for each metal. Elements past Kr have def2's scalar-relativistic core potentials, and there is no other relativity, no spin–orbit coupling and no counterpoise correction. The second continuum is C-PCM, with 1.2 times the van der Waals radii (1.32 Å for H, and at least 2.4 Å for metals) and no surface tensions. The values in a vacuum are on the same structures. There most ions with two or more negative charges don't bind their last electrons, which only the basis holds in.", "water": "With outer waters, a water molecule's chemical potential is the step from (H₂O)₁₂ to (H₂O)₁₃, by the means of about 16 searches of each. Without them, it's that of one molecule in the continuum, at 55.34 mol/L.", "properties": "Charges, spins and Wiberg's bond orders are of ωB97M-V's orbitals in SMD, in intrinsic atomic orbitals that are built on the free atoms' Hartree–Fock orbitals. The frontier levels are that calculation's too, where the lowest empty one is often a diffuse state, and the dipole is about the centre of mass.", "tests": "Of 464 species that were searched again with twice the starts, 13 came out over 14 kJ/mol lower with outer waters, which is 2.5 powers of ten in a constant, and 13 as much higher. The largest fall was 25 kJ/mol. Of 925 searches of outer waters on ions that had several, 1 ended over 25 kJ/mol above their middle one, or the lower of two. Such a stray is left out, but wouldn't be noticed in a complex with a ligand, which nearly always has only one. In 189 reactions with no outer waters, ωB97M-V/def2-QZVPPD was 2.9 kJ/mol from the main method on average (4.2% of their free energies' mean size). In 189 reactions with no outer waters, ωB97M-V by Psi4 was 0.9 kJ/mol from the main method on average (1.3% of their free energies' mean size).", "runs": "The runs below include those on rival forms, whose warnings needn't apply to the forms that are used."}, "results": [{"model": "with 12 outer waters", "equation": "[Ti(OH)₄(H₂O)₂] + C₇H₆O₃ ⇌ [Ti(C₇H₄O₃)(OH)₂(H₂O)₂] + 2 H₂O", "known_error": "We found too few measured constants of this sort to check it. As a rough guide, this is the check of our binding constants. Against 553 binding constants that were measured, or follow from measured constants, ωB97M-V's values with 12 outer waters were 2.5 powers of ten off on average (50% of their mean size), with a mean error of +1.8.", "scatter": "Independent searches of one solute's outer waters scatter by about 6 kJ/mol, which here is a standard deviation of about 1.4 in the value.", "log₁₀ K of exchange": {"ωB97M-V": 9.8, "PBE0-D3(BJ)": 10.2, "r²SCAN-D4": 9.0}, "agreement": "The 3 methods agree in sign, and span 1.2, or 12% of ωB97M-V's value. They share the structures and the model of the water, whose errors aren't in that spread."}, {"model": "with no outer waters", "equation": "[Ti(OH)₄(H₂O)₂] + C₇H₆O₃ ⇌ [Ti(C₇H₄O₃)(OH)₂(H₂O)₂] + 2 H₂O", "known_error": "We found too few measured constants of this sort to check it. As a rough guide, this is the check of our binding constants. Against 553 binding constants that were measured, or follow from measured constants, ωB97M-V's values with no outer waters were 9.3 powers of ten off on average (185% of their mean size), with a mean error of +9.3.", "log₁₀ K of exchange": {"ωB97M-V": 7.2, "PBE0-D3(BJ)": 7.6, "r²SCAN-D4": 7.0, "LC-ωPBE-D3(BJ)": 8.2}, "agreement": "The 4 methods agree in sign, and span 1.2, or 17% of ωB97M-V's value. They share the structures and the model of the water, whose errors aren't in that spread.", "in_another_continuum": {"ωB97M-V in C-PCM": 6.3}}], "free_energy's_parts_kJ_per_mol": {"ωB97M-V energy in a vacuum": 26.4, "ωB97M-V SMD solvation": -58.2, "B3LYP-D4 nuclear motion, with spin and symmetry": -9.0, "total with no outer waters": -40.8, "ωB97M-V change to the model with outer waters": -15.0, "total with 12 outer waters": -55.8}, "species": [{"species": "[Ti(OH)₄(H₂O)₂]", "spin": "singlet", "coordination_number": 6, "shape": "distorted octahedral", "opposite_each_other": ["H₂O and OH", "H₂O and OH", "OH and OH"], "bonds_to_the_centre": [{"donor": "OH", "B3LYP-D4_lengths_Å": [1.843, 1.851, 1.873, 1.9], "ωB97M-V_bond_orders": [0.96, 0.92, 0.86, 0.77]}, {"donor": "H₂O", "B3LYP-D4_lengths_Å": [2.32, 2.424], "ωB97M-V_bond_orders": [0.22, 0.17]}], "ωB97M-V_charges_e": {"Ti": 1.49, "OH, on average": -0.43, "H₂O, on average": 0.12}, "most_positive_proton": {"on": "O", "ωB97M-V_charge_e": 0.427, "B3LYP-D4_bond_length_Å": 0.97}, "ωB97M-V_levels_eV": {"highest filled": -10.737, "lowest empty": 0.595}, "ωB97M-V_dipole_D": 10.85, "ωB97M-V_SMD_solvation_energy_kJ_per_mol": -156.3, "B3LYP-D4_zero_point_energy_kJ_per_mol": 260.5, "symmetry_number": 2, "searched": {"relaxations by the learned potential": 264, "constitutions ranked by DFT": 17, "forms that DFT began to relax": 7}, "other_forms": [{"form": "[Ti(OH)₄]", "spin": "singlet", "shape": "tetrahedral", "donors": {"OH": 4}, "free_energy_above_it_with_no_outer_waters_kJ_per_mol": {"ωB97M-V": -23.2, "PBE0-D3(BJ)": -31.7, "r²SCAN-D4": -17.3, "LC-ωPBE-D3(BJ)": -33.4}}, {"form": "[Ti(OH)₄(H₂O)]", "spin": "singlet", "shape": "trigonal bipyramidal", "donors": {"OH": 4, "H₂O": 1}, "free_energy_above_it_with_no_outer_waters_kJ_per_mol": {"ωB97M-V": -15.1, "PBE0-D3(BJ)": -18.9, "r²SCAN-D4": -11.7, "LC-ωPBE-D3(BJ)": -19.8}}], "forms_compared_with_outer_waters": {"about": "Each is from its own search, and as DFT left it. Their free energies are by ωB97M-V and the learned potential's vibrations, and are unsure by about 10 kJ/mol. ", "forms": [{"form": "[Ti(OH)₄(H₂O)₂]", "spin": "singlet", "shape": "octahedral", "donors": {"OH": 4, "H₂O": 2}, "free_energy_kJ_per_mol": 0}, {"form": "[Ti(OH)₄(H₂O)]", "spin": "singlet", "shape": "trigonal bipyramidal", "donors": {"OH": 4, "H₂O": 1}, "free_energy_kJ_per_mol": 0}, {"form": "[Ti(OH)₄]", "spin": "singlet", "shape": "tetrahedral", "donors": {"OH": 4}, "free_energy_kJ_per_mol": 4}]}, "its_clusters_with_outer_waters": [{"hydrogen_bonds_given_to_the_outer_waters": 8, "hydrogen_bonds_taken_from_them": 6, "ωB97M-V_charge_on_them_e": 0.03, "B3LYP-D4_bonds_to_the_centre_Å": {"OH": [1.845, 1.846, 1.859, 1.969], "H₂O": [2.232, 2.536]}, "ωB97M-V_chemical_potential_less_that_with_no_outer_waters_kJ_per_mol": 7.1}, {"hydrogen_bonds_given_to_the_outer_waters": 6, "hydrogen_bonds_taken_from_them": 6, "ωB97M-V_charge_on_them_e": 0.01, "B3LYP-D4_bonds_to_the_centre_Å": {"OH": [1.823, 1.834, 1.872, 1.958], "H₂O": [2.372, 2.415]}, "ωB97M-V_chemical_potential_less_that_with_no_outer_waters_kJ_per_mol": -1.8}]}, {"species": "C₇H₆O₃", "spin": "singlet", "the_ligands'_movable_protons_are_on": {"phenolic O": 1, "carboxyl O": 1}, "most_positive_proton": {"on": "O", "ωB97M-V_charge_e": 0.435, "B3LYP-D4_bond_length_Å": 0.976}, "ωB97M-V_most_negative_donor's_charge_e": -0.59, "ωB97M-V_levels_eV": {"highest filled": -8.823, "lowest empty": 0.393}, "ωB97M-V_dipole_D": 3.48, "ωB97M-V_SMD_solvation_energy_kJ_per_mol": -26.5, "B3LYP-D4_zero_point_energy_kJ_per_mol": 313.2, "symmetry_number": 1, "searched": {"relaxations by the learned potential": 176, "constitutions ranked by DFT": 2, "forms that DFT began to relax": 3}, "its_clusters_with_outer_waters": [{"hydrogen_bonds_given_to_the_outer_waters": 1, "hydrogen_bonds_taken_from_them": 3, "ωB97M-V_charge_on_them_e": -0.01, "ωB97M-V_chemical_potential_less_that_with_no_outer_waters_kJ_per_mol": 15.4}, {"hydrogen_bonds_given_to_the_outer_waters": 1, "hydrogen_bonds_taken_from_them": 3, "ωB97M-V_charge_on_them_e": 0.0, "ωB97M-V_chemical_potential_less_that_with_no_outer_waters_kJ_per_mol": 11.0}, {"hydrogen_bonds_given_to_the_outer_waters": 1, "hydrogen_bonds_taken_from_them": 4, "ωB97M-V_charge_on_them_e": -0.02, "ωB97M-V_chemical_potential_less_that_with_no_outer_waters_kJ_per_mol": 16.0}]}, {"species": "[Ti(C₇H₄O₃)(OH)₂(H₂O)₂]", "spin": "singlet", "coordination_number": 6, "shape": "distorted octahedral", "opposite_each_other": ["H₂O and OH", "H₂O and carboxyl O of C₇H₄O₃", "OH and phenolic O of C₇H₄O₃"], "bonds_to_the_centre": [{"donor": "phenolic O of C₇H₄O₃", "B3LYP-D4_lengths_Å": [1.91], "ωB97M-V_bond_orders": [0.67]}, {"donor": "carboxyl O of C₇H₄O₃", "B3LYP-D4_lengths_Å": [1.926], "ωB97M-V_bond_orders": [0.64]}, {"donor": "OH", "B3LYP-D4_lengths_Å": [1.823, 1.837], "ωB97M-V_bond_orders": [1.03, 0.99]}, {"donor": "H₂O", "B3LYP-D4_lengths_Å": [2.161, 2.297], "ωB97M-V_bond_orders": [0.31, 0.22]}], "ωB97M-V_charges_e": {"Ti": 1.48, "C₇H₄O₃": -1.11, "H₂O, on average": 0.16, "OH, on average": -0.35}, "most_positive_proton": {"on": "O", "ωB97M-V_charge_e": 0.442, "B3LYP-D4_bond_length_Å": 0.972}, "ωB97M-V_levels_eV": {"highest filled": -8.523, "lowest empty": 0.106}, "ωB97M-V_dipole_D": 16.92, "ωB97M-V_SMD_solvation_energy_kJ_per_mol": -179.5, "B3LYP-D4_zero_point_energy_kJ_per_mol": 451.5, "symmetry_number": 0.5, "searched": {"relaxations by the learned potential": 220, "constitutions ranked by DFT": 32, "forms that DFT began to relax": 9}, "other_forms": [{"form": "[Ti(C₇H₄O₃)(OH)₂(H₂O)]", "spin": "singlet", "shape": "trigonal bipyramidal", "donors": {"phenolic O of C₇H₄O₃": 1, "carboxyl O of C₇H₄O₃": 1, "H₂O": 1, "OH": 2}, "free_energy_above_it_with_no_outer_waters_kJ_per_mol": {"ωB97M-V": 1.9, "PBE0-D3(BJ)": -3.0, "r²SCAN-D4": 4.3, "LC-ωPBE-D3(BJ)": -3.2}}, {"form": "[Ti(C₇H₅O₃)(OH)₃]", "spin": "singlet", "shape": "trigonal bipyramidal", "donors": {"phenolic O of C₇H₅O₃": 1, "carboxyl O of C₇H₅O₃": 1, "OH": 3}, "the_ligands'_movable_protons_are_on": {"carboxyl O": 1}, "free_energy_above_it_with_no_outer_waters_kJ_per_mol": {"ωB97M-V": 8.0, "PBE0-D3(BJ)": 4.3, "r²SCAN-D4": 9.4, "LC-ωPBE-D3(BJ)": 5.7}}], "B3LYP-D4_harmonic_wavenumbers_cm⁻¹": "30 43 61 81 94 113 118 146 173 183 191 206 225 249 280 287 289 309 318 322 356 363 413 424 438 455 496 541 554 572 592 608 644 666 680 715 720 782 821 860 895 902 995 1025 1052 1113 1146 1159 1250 1262 1344 1367 1483 1492 1557 1605 1608 1622 1653 3182 3196 3201 3211 3738 3756 3780 3816 3816 3834", "B3LYP-D4_atoms_Å": "Ti 0.000 0.000 0.000; O 1.794 -0.172 -0.634; C 2.816 0.675 -0.741; C 4.095 0.160 -1.036; C 5.188 1.009 -1.165; C 5.037 2.396 -1.004; C 3.779 2.914 -0.717; C 2.654 2.077 -0.579; C 1.334 2.696 -0.286; O 0.310 1.899 -0.087; O 1.187 3.922 -0.233; H 4.201 -0.920 -1.159; H 6.172 0.589 -1.392; H 5.897 3.062 -1.102; H 3.644 3.989 -0.590; O 0.220 -2.125 0.324; O -1.446 0.029 1.134; O -0.910 -0.235 -1.562; O 1.139 0.104 1.992; H 1.132 -2.461 0.318; H -0.204 -2.496 1.116; H -1.520 0.093 2.097; H -0.461 -0.240 -2.422; H 0.729 -0.335 2.753; H 2.056 -0.212 1.972", "its_clusters_with_outer_waters": [{"hydrogen_bonds_given_to_the_outer_waters": 6, "hydrogen_bonds_taken_from_them": 4, "ωB97M-V_charge_on_them_e": 0.18, "B3LYP-D4_bonds_to_the_centre_Å": {"phenolic O of C₇H₄O₃": [1.946], "carboxyl O of C₇H₄O₃": [1.954], "OH": [1.813, 1.85], "H₂O": [2.102, 2.268]}, "ωB97M-V_chemical_potential_less_that_with_no_outer_waters_kJ_per_mol": -16.2}], "the_first_cluster's_B3LYP-D4_atoms_Å": "Ti 0.000 0.000 0.000; O 1.469 0.051 -1.275; C 2.445 0.940 -1.455; C 3.606 0.543 -2.151; C 4.647 1.440 -2.365; C 4.562 2.758 -1.891; C 3.423 3.159 -1.202; C 2.353 2.273 -0.972; C 1.160 2.766 -0.238; O 0.170 1.946 -0.034; O 1.092 3.940 0.172; H 3.667 -0.485 -2.513; H 5.538 1.109 -2.905; H 5.381 3.461 -2.058; H 3.342 4.179 -0.824; O 0.464 -2.049 0.081; O -0.963 -0.017 1.579; O -1.391 -0.228 -1.141; O 1.774 0.128 1.407; H 1.443 -2.203 0.142; H 0.048 -2.563 0.829; H -0.514 0.066 2.453; H -1.290 -0.291 -2.134; H 1.505 0.067 2.354; H 2.415 -0.596 1.231; O -1.025 -0.497 -3.779; H -0.236 -1.091 -3.703; H -1.715 -1.037 -4.192; O 0.599 0.129 3.848; H 0.247 0.973 4.223; H 0.166 -0.635 4.304; O -3.734 -1.633 -0.702; H -2.902 -1.133 -0.887; H -3.642 -2.459 -1.200; O -2.931 -1.820 1.937; H -3.373 -1.866 1.057; H -2.268 -1.090 1.822; O 3.127 -2.077 0.440; H 3.695 -1.905 -0.327; H 3.559 -2.803 0.956; O -3.333 -1.644 4.646; H -3.893 -2.358 4.986; H -3.365 -1.737 3.664; O 1.247 -1.916 -3.190; H 1.404 -1.282 -2.450; H 1.020 -2.750 -2.752; O 4.258 -4.073 1.911; H 3.763 -4.904 1.836; H 4.240 -3.864 2.858; O -0.586 -2.176 4.742; H -1.553 -1.998 4.814; H -0.508 -2.664 3.895; O -0.616 4.164 2.331; H -0.585 5.100 2.579; H -0.025 4.089 1.541; O -0.705 -3.341 2.115; H -0.807 -4.300 2.011; H -1.617 -2.956 2.034; O -0.294 2.609 4.587; H -1.176 2.603 4.989; H -0.394 3.148 3.764"}], "run_times": ["a search by a learned potential (OrbMol-v2, with a cheap continuum), with single points by B3LYP-D4 in C-PCM water in PySCF, 3 runs (3 to 18 atoms): 18 to 310 s each on 8 vCPUs (AMD EPYC).", "relaxation of the likeliest forms by B3LYP-D4 in C-PCM water, in PySCF, 3 runs (15 to 16 atoms): 50 to 195 s each on 8 vCPUs (AMD EPYC, Intel Xeon).", "a search by a learned potential (OrbMol-v2, with a cheap continuum), with single points and forces by B3LYP-D4 in C-PCM water in PySCF (18 atoms): 146 s on 8 vCPUs (Intel Xeon).", "relaxation of the likeliest forms by B3LYP-D4 in C-PCM water, in PySCF (3 atoms): 17 s on 4 vCPUs (AMD EPYC).", "vibrations by B3LYP-D4 in C-PCM water, in PySCF, 3 runs (3 to 12 atoms): 5 to 366 s each on 4 vCPUs (AMD EPYC).", "def2-TZVPD single points in PySCF, in four functionals in SMD water, and in ωB97M-V also in C-PCM and a vacuum, 9 runs (3 to 22 atoms): 11 to 1,277 s each on 4 vCPUs (AMD EPYC, Intel Xeon).", "vibrations by B3LYP-D4 in C-PCM water, in PySCF, 5 runs (15 to 25 atoms): 162 to 855 s each on 16 vCPUs (AMD EPYC, Intel Xeon).", "a search for forms with more bound waters by a learned potential (OrbMol-v2, with a cheap continuum), with single points by B3LYP-D4 in C-PCM water in PySCF, 2 runs (18 to 28 atoms): 66 to 137 s each on 8 vCPUs (Intel Xeon).", "a search of outer waters by a learned potential (OrbMol-v2, with a cheap continuum), 12 runs (45 to 61 atoms): 400 to 1,346 s each on 32 vCPUs (AMD EPYC, Intel Xeon).", "relaxation with outer waters by B3LYP-D4 in C-PCM water, in PySCF, 19 runs (45 to 52 atoms): 397 to 1,223 s each on 16 vCPUs (AMD EPYC, Intel Xeon).", "a search of outer waters by a learned potential (OrbMol-v2, with a cheap continuum), with a closed-shell stand-in for the centre, 9 runs (45 to 61 atoms): 612 to 2,108 s each on 32 vCPUs (AMD EPYC, Intel Xeon).", "def2-TZVPD single points in PySCF, in three functionals in SMD water, 11 runs (45 to 52 atoms): 791 to 1,363 s each on 16 vCPUs (AMD EPYC, Intel Xeon).", "vibrations with outer waters by B3LYP-D4 in C-PCM water, in PySCF, 13 runs (51 to 61 atoms): 1,324 to 3,749 s each on 32 vCPUs (AMD EPYC, Intel Xeon).", "a search by a learned potential (OrbMol-v2, with a cheap continuum), with single points and forces by B3LYP-D4 in C-PCM water in PySCF (31 atoms): 1,053 s on 16 vCPUs (AMD EPYC).", "relaxation of the likeliest forms by B3LYP-D4 in C-PCM water, in PySCF (28 atoms): 781 s on 16 vCPUs (AMD EPYC).", "def2-TZVPD single points in PySCF, in four functionals in SMD water, and in ωB97M-V also in C-PCM and a vacuum, 2 runs (25 to 28 atoms): 671 to 1,037 s each on 8 vCPUs (AMD EPYC).", "relaxation with outer waters by B3LYP-D4 in C-PCM water, in PySCF, 2 runs (61 atoms): 845 to 1,107 s each on 32 vCPUs (AMD EPYC).", "def2-TZVPD single points in PySCF, in three functionals in SMD water (61 atoms): 2,252 s on 32 vCPUs (Intel Xeon)."]}